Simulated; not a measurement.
{"material": "amorphous Si₀.₆Ca₀.₄O₁.₆ on monolayer MoS₂", "family": "amorphous insulators on monolayer channels", "design": {"channel": "MoS2", "host": "Si", "guest": "Ca", "share": 0.4, "nitrogen": 0}, "what": "band alignment of amorphous Si₀.₆Ca₀.₄O₁.₆ and monolayer MoS₂, as the mean of 16 stacks", "method": "A stack is periodic, with one perfect trigonal prismatic sheet of 12 formula units between the two faces of a film of the insulator. The film was melted and quenched alone by the learned potential PET-MAD, with every mass set to 25 u, and four hydrogens on each face, which extra anions balance (two H₂O in an oxide). Restraints kept it within 21 Å, the anions apart, and each hydrogen on an anion near its face. That potential, with D3's dispersion, laid the sheet on the film and set the stack's height. Then r²SCAN+rVV10 relaxed its atoms for up to about eight steps at Γ, and r²SCAN at one other k-point lined up the sheet and the film's middle by the potentials at their atoms. The insulator's edges are medians over 6 cells of the glass alone, which PET-MAD quenched and r²SCAN relaxed. They are from PBE0 with 1/ε∞ of exact exchange, in one snapshot of PET-MAD's zero-point and 300 K vibrations. The sheet is cut from the 2H crystal, as r²SCAN+rVV10 relaxes that. Its edges are the free sheet's in HSE06, each moved as spin–orbit coupling moves r²SCAN's. The code is our DFT code, but for the crystal, the spin–orbit shifts and the glass's ε∞, which are VASP's. The optical permittivity is from r²SCAN in VASP.", "check_against_measurements": {"summary": "This method failed its check, against 20 barriers for holes by photoemission on MoS₂ and WS₂ of one or more layers. A change of insulator was 1.31 eV off (root mean square), where 0.5 was allowed and predicting no change gives 1.28. The values were 1.0 eV off, and the worst, one each of TiO₂ and ZnO, 2.5 eV. Three changes of channel on silica were 0.95 eV off, against 0.57. Six conduction edges by internal photoemission were from 0.4 eV too low to 1.4 eV too high. These figures are from before hydrogen was tethered to the anions in the melt. The channel's gap, which the barrier for electrons subtracts, is unchecked, as are the density, the permittivity and the bonds.", "properties": {}}, "caveats": ["The barriers rest on the dipoles of the film's faces, which the potential and the assumed amount of hydrogen set, and the standard errors leave that out. The potential feels no long-range field, and nothing keeps a film unpolarised. So a stack's barriers are for the film's middle, between faces whose own can differ by 2 eV. An insulator that is grown on a sheet may meet it quite differently, and its screening of the sheet's gap isn't included.", "A stack has a gap if r²SCAN gives it over 0.3 eV at its one k-point. The others are averaged in, and the mean is unsound if they are the majority.", "By our own rule, a cell is partly crystallised if its cations' strongest Bragg peak is over half a perfect crystal's. Glassy ones have 0.15 to 0.4 of it, and some lie between.", "The hybrid's gaps of these glasses can miss those of real films by about 2 eV either way. Silica's is 9.9 eV against a measured 8.9 (Afanas'ev and Stesmans, 2000).", "The quick quench leaves defects in some films, such as molecules of water, or silicon with under four anions."], "against_photoemission": "This very pair wasn't compared. In the check's SiO₂ on monolayer MoS₂, the insulator's conduction edge over the channel's valence edge is 1.41 eV above one group's measured value. In the check's SiO₂ on multilayer MoS₂, the insulator's conduction edge over the channel's valence edge is 0.97 eV above one group's measured value. This design may miss by another amount.", "percent_of_stacks_with_a_gap": 100.0, "channel_gap_ev": 2.088, "values": {"electron_barrier_ev": 3.211, "hole_barrier_ev": 2.586, "insulator_gap_ev": 7.885, "density_g_cm3": 2.568, "optical_permittivity": 2.46}, "standard_errors_of_sampling": {"electron_barrier_ev": 0.139, "hole_barrier_ev": 0.149, "insulator_gap_ev": 0.069, "density_g_cm3": 0.016, "optical_permittivity": 0.011}, "standard_deviation_between_stacks_ev": 0.525, "with_the_glass_edges_from": {"r2scan": {"electron_barrier_ev": 2.215, "hole_barrier_ev": 0.499}, "hse06": {"electron_barrier_ev": 2.487, "hole_barrier_ev": 1.299}, "dielectric_dependent_pbe0_at_rest": {"electron_barrier_ev": 3.32, "hole_barrier_ev": 2.756}}, "partly_crystallised_but_counted_with_the_rest": {"stacks": "0 of 16", "cells_of_the_glass": "0 of 6"}, "estimate_for_four_sheets": {"how": "No such stack was calculated. Four free sheets' edges are placed by the potentials at their outermost sheet's atoms, in the monolayer's line-up. They are from a 6×6 k-mesh, which can widen the gap by about 0.1 eV.", "electron_barrier_ev": 3.219, "hole_barrier_ev": 3.126, "channel_gap_ev": 1.541}, "definitions": "The barrier for holes is the channel's valence edge less the insulator's, and that for electrons is the insulator's conduction edge less the channel's. By our own rule, the glass's valence edge passes over one filled level for every 20 anions, which in oxides usually puts it 0.2 to 0.7 eV under the highest, and with nitrogen can put it further. Its conduction edge passes over up to as many empty levels that are spread over fewer than ten atoms.", "run_times": ["r²SCAN and HSE06 on the channel in our DFT code, 2 runs (3 to 12 atoms): 8 to 30 s each on 16 vCPUs (AMD EPYC, Intel Xeon).", "melt, quench and vibrations of the glass with PET-MAD, 6 runs (117 atoms): 1,856 to 2,880 s each on 4 vCPUs (AMD EPYC).", "r²SCAN relaxation of the glass in our DFT code, 6 runs (117 atoms): 149 to 402 s each on 16 vCPUs (AMD EPYC).", "levels of the glass in our DFT code, once with HSE06 and twice with dielectric-dependent PBE0, 6 runs (117 atoms): 276 to 575 s each on 16 vCPUs (AMD EPYC).", "melt and quench of the film with PET-MAD, 16 runs (142 atoms): 2,393 to 6,678 s each on 4 vCPUs (AMD EPYC).", "relaxation of the sheet on the film with PET-MAD and D3, 16 runs (178 atoms): 488 to 1,239 s each on 4 vCPUs (AMD EPYC).", "r²SCAN+rVV10 relaxation of the stack in our DFT code, 16 runs (178 atoms): 70 to 119 s each on 16 vCPUs (AMD EPYC, Intel Xeon)."]}